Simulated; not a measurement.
{"formula": "GaSe2", "space_group": "P1", "property": "band gap under pressure", "method": {"name": "r²SCAN+rVV10, from cells of slightly less and more volume with the shape and atoms relaxed, at 0 K", "program": "dft", "known_error": "In our tests of r²SCAN on nine mostly stiff crystals without moments, the gap's dE/d ln V was on average 1.0 eV from the measured one and its dE/dP 7 meV per GPa, though a soft crystal's error per GPa can be many times that."}, "notes": ["The remaining notes are on the crystal's structure and ground state.", "The gap in r²SCAN+rVV10 is typically 20 to 30% too narrow, by our tests."], "caution": "Some of these results are doubtful; see the notes after them.", "structure": {"cell": {"a": 3.733, "b": 5.963, "c": 7.395, "alpha": 74.61, "beta": 85.12, "gamma": 73.46}, "sites": [["Ga", "1a", 0, 0, 0], ["Ga", "1a", 0.4042, 0.018, 0.3603], ["Se", "1a", 0.03, 0.7507, 0.335], ["Se", "1a", 0.2912, 0.2963, 0.054], ["Se", "1a", 0.3507, 0.1966, 0.6148], ["Se", "1a", 0.6562, 0.8239, 0.8303]], "relaxed_in": "r²SCAN+rVV10", "starting_structure": "a calculated one from the Alexandria database"}, "values": {"gap_slope_with_pressure_meV_per_GPa": null, "gap_slope_with_log_volume_eV": null, "least_direct_gap_slope_with_log_volume_eV": null, "hydrostatic_bulk_modulus_GPa": null}, "ground_state": {"method": "r²SCAN+rVV10", "program": "dft", "energy_above_hull_meV_per_atom": 118, "band_gap_eV": 1.42, "magnetic_order": "none"}, "notes_on_the_results": {"notes": ["Under pressure the cell has a strain that costs next to nothing, so no slope is given.", "A small strain leads to a lower energy, so the structure may be unstable, and these results are for it with its symmetry kept."]}, "run_times": {"this_property": ["r²SCAN+rVV10 relaxation in a fixed cell, 7 runs (6 atoms, 300 k-points): from 8 s (1 step) to 96 s (11 steps) on 16 vCPUs, summing to 5.1 min."]}}